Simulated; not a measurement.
{"formula": "Hf4PSe5", "space_group": "C2/m", "property": "relaxed structure and formation energy", "method": {"name": "r²SCAN", "program": "dft", "known_error": "On compounds other than oxides and halides in our tests, it missed measured formation enthalpies by 0.06 eV per atom and volumes by 1.6% on average. Its competing phases and elements may have used any of our builds. Put on one zero, their energies agreed within 0.13 meV per atom in nine of ten, but about one magnetic run in fifty ended in another state."}, "notes": ["A learned potential took the relaxation's first steps, and DFT finished it. No distortion of lower symmetry was looked for, except any that an order of spins or orbitals brings, so the crystal may be unstable against one.", "The values with spin–orbit coupling rest on a further run, with no atom moved. All the others leave it out.", "The hull is built from a list of measured and predicted phases of these elements, in the same method. Most of those were relaxed by a learned potential and then loosely by DFT, which in a few left the potential's cell as it was.", "In our tests the cohesive energies of 22 transition metals missed by 0.4 eV per atom on average, and a compound carries its elements' errors in proportion.", "The states at the Fermi level are averaged over about 0.1 eV.", "A label such as Hf1 counts that element's sites, in the structure's order.", "The formation energy is relative to hcp Hf, black P (measured enthalpies usually start from red P or else from white P, which lies higher) and trigonal Se.", "Our list of phases has no other structure of this formula, so none was compared."], "structure": {"cell": {"a": 16.412, "b": 3.712, "c": 7.556, "beta": 102.48}, "sites": [["Hf", "4i", 0.1581, 0, 0.0803], ["Hf", "4i", 0.499, 0, 0.7672], ["P", "2a", 0, 0, 0], ["Se", "2c", 0, 0, 0.5], ["Se", "4i", 0.3299, 0, 0.1751], ["Se", "4i", 0.3341, 0, 0.6669]], "relaxed_in": "r²SCAN", "before_relaxation": {"source": "a calculated one from the Alexandria database", "space_group": "C2/m", "cell": {"a": 16.453, "b": 3.713, "c": 7.597, "beta": 102.13}, "sites": [["Hf", "4i", 0.1578, 0, 0.0778], ["Hf", "4i", 0.4993, 0, 0.7687], ["P", "2a", 0, 0, 0], ["Se", "2c", 0, 0, 0.5], ["Se", "4i", 0.3296, 0, 0.178], ["Se", "4i", 0.3342, 0, 0.6684]]}}, "values": {"formation_energy_eV_per_atom": -1.472, "energy_above_hull_meV_per_atom": 36, "cohesive_energy_eV_per_atom": 5.62, "band_gap_eV": 0.0, "states_at_fermi_level_per_eV_per_atom": 0.28, "unenhanced_sommerfeld_coefficient_mJ_per_K2_per_mol_of_atoms": 0.67, "density_g_per_cm3": 8.42, "volume_Å3_per_atom": 22.47, "magnetic_order": "none", "formation_energy_with_spin_orbit_eV_per_atom": -1.469, "band_gap_with_spin_orbit_eV": 0.0, "states_at_fermi_level_with_spin_orbit_per_eV_per_atom": 0.29, "dimensions_of_bonding": 3, "is_polar": false, "nearest_neighbours_Å": {"Hf–P": 2.53, "Hf–Se": 2.65}, "neighbours": {"Hf1": "1 P at 2.53 Å and 5 Se (2 at 2.65, 2 at 2.71 and 1 at 2.76 Å) [HfPSe₅ octahedron, angles 86 to 93°]", "Hf2": "2 P at 2.55 Å and 4 Se (1 at 2.65, 2 at 2.74 and 1 at 2.75 Å) [HfP₂Se₄ octahedron, angles 85 to 93°]", "P": "6 Hf (2 at 2.53 and 4 at 2.55 Å)", "Se1": "4 Hf at 2.74 Å", "Se2": "4 Hf (2 at 2.71, 1 at 2.75 and 1 at 2.76 Å)", "Se3": "3 Hf at 2.65 Å"}, "shortest_distances_of_other_pairs_Å": {"Hf–Hf": 3.51}, "lowest_mixture_of_other_formulas": [{"formula": "Hf3PSe3", "space_group": "I4_132", "share_of_atoms": 0.7, "formation_energy_eV_per_atom": -1.488, "structure_is_from": "Alexandria"}, {"formula": "HfSe2", "space_group": "P-3m1", "share_of_atoms": 0.3, "formation_energy_eV_per_atom": -1.554, "structure_is_from": "the Materials Project"}], "energy_above_that_mixture_meV_per_atom": 36}, "notes_on_the_results": {"notes": ["Through its 1 P and 5 Se, Hf1 shares edges with 8 Hf, and corners with 2 Hf (Hf–P/Se–Hf 174 to 180°). Through its 2 P and 4 Se, Hf2 shares edges with 8 Hf, and corners with 5 Hf (Hf–P/Se–Hf 174 to 180°).", "No lower state came from starting with parallel spins."]}, "run_times": {"relaxation_and_ground_state": ["The learned potential PET-MAD, first guess at the structure, which DFT may not use (10 atoms): 15 s on 4 vCPUs (AMD EPYC).", "r²SCAN single point, 2 runs (10 atoms): 15 s (36 k-points, spin-polarised) and 15 s (160 k-points, light settings) on 4 vCPUs (AMD EPYC).", "r²SCAN single point, 3 runs (10 atoms): from 12 s (450 k-points) to 30 s (160 k-points, spin-polarised, light settings) on 16 vCPUs (AMD EPYC), summing to 54 s.", "r²SCAN relaxation (10 atoms, 200 k-points, 7 steps): 16 s on 16 vCPUs (AMD EPYC).", "r²SCAN single point with band energies (10 atoms, 240 k-points, bands at 282 k-points): 17 s on 16 vCPUs (AMD EPYC).", "r²SCAN single point with density of states (10 atoms, 96 k-points, 768-point k-mesh for the density of states): 17 s on 16 vCPUs (AMD EPYC).", "r²SCAN+SOC single point with density of states (10 atoms, 96 k-points, 768-point k-mesh for the density of states): 55 s on 16 vCPUs (AMD EPYC).", "Together these used 45 vCPU-minutes."]}}